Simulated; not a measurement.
{"formula": "Sr3Ir2Ge4", "space_group": "C2/m", "property": "Bader charges", "method": {"name": "r²SCAN, with Bader's analysis of the density", "program": "our DFT code", "known_error": "In our tests on over 100 crystals, our DFT code's and VASP's mean charges of an element differed by 0.01 e in the median, and by about 0.3 e at most, in perchlorates, where our DFT code's match a calculation with all the electrons."}, "notes": ["Sites are numbered by element in the order of the structure's list, and are given only where an element's atoms differ by 0.05 e or more.", "A Bader charge is not an oxidation state: in a salt it's usually smaller, and in an alloy it also counts how the atoms share the space.", "Our own script averages the atoms' charges, and gives any maximum of the density on a bond between two like atoms of a non-metal or metalloid to those atoms.", "Electrons between the atoms, as in an electride, count as an atom's unless the density has a maximum there.", "The values leave out spin–orbit coupling."], "values": {"mean_charges_e": {"Sr": 1.35, "Ir": -1.14, "Ge": -0.44}, "charges_of_unlike_sites_e": {"Ge1": -0.22, "Ge2": -0.67}, "mean_basin_volumes_Å3": {"Sr": 19.2, "Ir": 25.8, "Ge": 24.8}}, "structure": {"cell": {"a": 11.791, "b": 4.372, "c": 8.461, "beta": 107.23}, "sites": [["Sr", "2a", 0, 0, 0], ["Sr", "4i", 0.3948, 0, 0.3097], ["Ir", "4i", 0.2987, 0, 0.6392], ["Ge", "4i", 0.1186, 0, 0.3982], ["Ge", "4i", 0.2769, 0, 0.9186]], "relaxed_in": "r²SCAN", "starting_structure": "a calculated one from the Alexandria database"}, "ground_state": {"method": "r²SCAN", "program": "our DFT code", "energy_above_hull_meV_per_atom": 58, "magnetic_order": "none"}, "run_times": {"this_property": ["Our DFT code, r²SCAN single point with Bader charges (9 atoms, 480 k-points): 15 s on 16 vCPUs (AMD EPYC)."]}}